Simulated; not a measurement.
{"formula": "WS2", "space_group": "P-6m2", "property": "electric field gradients and quadrupole couplings", "method": {"name": "r²SCAN+rVV10", "program": "dft", "known_error": "In our tests on 74 crystals, 83 quadrupole couplings of various elements lay typically 10% from the measured ones, and within 25% four times in five, though small ones can be far off."}, "notes": ["The gradients are for atoms at rest. Vzz is the tensor's principal value of largest size. A coupling is the size of eQVzz/h, for the isotope's tabulated quadrupole moment Q (Stone, IAEA, INDC(NDS)-0833, 2021). A site's number counts its element's sites in the structure's order.", "Spin–orbit coupling is left out, which can move the gradients at and beside W. In our tests it moved some heavy elements' by next to nothing, and Bi's in Bi₂Se₃ by over half.", "We haven't compared a gradient at W1 and W2 with measurement, so the known error doesn't cover it.", "The remaining notes are on the crystal's structure and ground state.", "The gap in r²SCAN+rVV10 is typically 20 to 30% too narrow, by our tests."], "values": {"sites": {"W1": {"Vzz_1e21_V_per_m2": -17.6, "asymmetry": 0.0}, "W2": {"Vzz_1e21_V_per_m2": -17.5, "asymmetry": 0.0}, "S1": {"Vzz_1e21_V_per_m2": -4.69, "asymmetry": 0.0, "Vzz_axis": "along c", "isotope": "33S", "quadrupole_coupling_size_MHz": 7.88, "highest_NQR_line_MHz": 3.94}, "S2": {"Vzz_1e21_V_per_m2": -4.84, "asymmetry": 0.0, "Vzz_axis": "along c", "isotope": "33S", "quadrupole_coupling_size_MHz": 8.12, "highest_NQR_line_MHz": 4.06}, "S3": {"Vzz_1e21_V_per_m2": -4.69, "asymmetry": 0.0, "Vzz_axis": "along c", "isotope": "33S", "quadrupole_coupling_size_MHz": 7.87, "highest_NQR_line_MHz": 3.94}}}, "structure": {"cell": {"a": 3.169, "c": 19.319}, "sites": [["W", "1a", 0, 0, 0], ["W", "2h", "1/3", "2/3", 0.3233], ["S", "2g", 0, 0, 0.2424], ["S", "2g", 0, 0, 0.4042], ["S", "2h", "1/3", "2/3", 0.0809]], "relaxed_in": "r²SCAN+rVV10", "starting_structure": "a calculated one from the Alexandria database"}, "ground_state": {"method": "r²SCAN+rVV10", "program": "dft", "energy_above_hull_meV_per_atom": 8, "magnetic_order": "none"}, "notes_on_the_results": {"notes": ["By Löwdin's projections, S1's p orbital along the axis of Vzz holds 1.55 electrons, and the two across it 1.40 each on average; S2's p orbital along the axis of Vzz holds 1.56 electrons, and the two across it 1.40 each on average; S3's p orbital along the axis of Vzz holds 1.55 electrons, and the two across it 1.40 each on average. These counts move charge from anions to cations, so they compare only between sites with like neighbours, and to about 0.03 electron. In our tests an imbalance of under 0.2 electron followed the gradient poorly.", "The remaining notes are on the crystal's structure and ground state.", "The crystal lies 8 meV per atom above another structure of this formula, a measured one (COD 9012191) in space group P6_3/mmc."]}, "run_times": {"this_property": ["r²SCAN+rVV10 single point with electric field gradients (9 atoms, 288 k-points): 13 s on 4 vCPUs (AMD EPYC).", "r²SCAN+rVV10 single point (9 atoms, 288 k-points): 16 s on 4 vCPUs (AMD EPYC).", "Together these used 1.9 vCPU-minutes."]}}